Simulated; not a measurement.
{"series": "XPS shifts: oxygen vacancies in amorphous In–Zn oxides", "what_changes": "Zn's share of the cations, and the rate of cooling where the members' names differ in it", "about": "These values are gathered from the members' own records, and the series may have further members that aren't given here. A pair of members is compared in the methods that have both. The methods disagree on it if two put it in opposite orders, each by more than any stated margin, and it's otherwise too close to tell if one is within that margin. Signs are counted likewise. A percentage is null where the mean size is within the margin. Agreement between methods doesn't show that they're right.", "quantities": [{"quantity": "the mean over a film of the In 3d shift of a metal with a share of the trapped electrons at charge 0, with the hole, in eV", "methods_and_checks": ["Plane-wave PAW DFT in VASP 6.6.1, with the potentials In_d, Ga_d_GW, Zn, O and H, at 450 eV, in a periodic amorphous cell of about 72 metal atoms, made self-consistent at the one k-point (¼, ¼, ¼). Each run begins with a rough one in PBEsol, which in a charged cell gives a BRMIX warning, as it starts from neutral atoms. Every run is a single point at a structure that r²SCAN relaxed in our DFT code, in a cell that a learned potential had quenched. A defect's structure is a minimum from a search about one site. It needn't be the lowest there, nor its charge the stable one. The cell has one defect for about 100 O, and a uniform background cancels any charge. Its O are matched to the perfect film's by the least movement, which also names any vacant site, and a distance from the defect is from the nearest of that site and its H. r²SCAN and LAK are meta-GGAs, and HSE06 is a screened hybrid. A shift is a core electron's binding energy, as XPS sees it, less its element's mean in the perfect cell. An initial-state shift has no hole, and is that of the depth of r²SCAN's 1s level, for the metals too. A shift with the hole comes from the cost in total energy of taking an electron from one atom's O 1s, In 3d, Ga 2p or Zn 2p shell and out of the cell, while the valence electrons relax, without spin, and the atoms and the other core electrons are held. That cost less the 1s level's depth is set against its mean over eight O, or two atoms of that metal, drawn at random from the perfect cell, and the difference is added to the initial-state shift. A defect's cell is aligned with the perfect one on the levels of the half of the atoms that lie furthest from the defect. The atoms described are any hydroxyl's O, the nearest metal to any H on metal and, where electrons are trapped, the nearby metal or pair of metals whose spheres gain most s electrons in r²SCAN. Beside an H, those must also match the metals that hold the electrons in our DFT code. If that leaves no O or no metal, the most changed one is added, which is that within 4 Å whose 1s level the defect moves most, up or down. In, Ga and Zn count as bonded to O within 2.65, 2.35 and 2.5 Å, and to H within 2.45, 2.2 and 2.25, and H to O within 1.3. An initial-state shift can have the wrong sign beside a defect: in our first 450 or so defects, r²SCAN's hole added 0.4 to 1.0 eV at a hydroxyl, and took 0.3 to 1.0 eV from a metal with trapped electrons, 0.2 ± 0.1 from a hydride's metal and 0.1 ± 0.2 from an O beside a vacancy. Beside a charged defect that was alone, with no free carriers, the shifts would be roughly 0.2 eV higher for each positive charge and lower for each negative one, which can be 100% of them, and that isn't added. The few drawn atoms leave the zero of the shifts with a hole unsure by about 0.04 eV, or 8% of a shift of 0.5 eV. In five defects' cells, a cutoff of 600 eV or four k-points moved r²SCAN's shifts by at most 0.01 eV, or 2% of their mean size. Between gases, such shifts were within about 5% of those of PySCF with all electrons, though each metal had only two or three gases. No larger cell was tried, and no second code has repeated a film. Against hydroxyls' measured O 1s shifts in eight crystalline hydroxides and oxyhydroxides, r²SCAN's were 14% (0.16 eV) off on average, mostly too small, which passes our bar of 25%. LAK's and HSE06's were 12% off. In amorphous InGaZnO₄, ZnGa₂O₄ and ZnAl₂O₄, seven separations of O 1s from a metal's line, less the same in that metal's own oxide, were 92% (0.23 eV) off in r²SCAN, which misses that bar, though the sources themselves scatter by 0.1 to 0.3 eV. The shifts of metal–metal bonds in GaSe and InSe had the right sign and were 33% too small, but are too few for a test. No shift at a vacancy or a hydride was checked. Sites with no such form, which can be most of them, give no value. Two sites that lead to one form count once, and a quantity is over those that have it in all its methods. The methods share their atoms, so they can agree on a difference that is only the sample's scatter."], "members": [{"member": "In:Ga:Zn = 1:0:0, cooled at 30 K/ps", "note": "Over 36 values, with a standard error of about 0.04. In 24, the form is shallow in r²SCAN, and may ionise in a larger cell. In 8, the form relaxes to another structure in HSE06. In 5, the form leaves a lasting rearrangement of the film.", "r²SCAN": -0.28, "HSE06": -0.35}, {"member": "In:Ga:Zn = 5:0:1, cooled at 30 K/ps", "note": "Over 32 values, with a standard error of about 0.05. In 4, the form relaxes to another structure in HSE06. In 18, the form is shallow in r²SCAN, and may ionise in a larger cell. In 4, the form leaves a lasting rearrangement of the film.", "r²SCAN": -0.24, "LAK": -0.28, "HSE06": -0.3}, {"member": "In:Ga:Zn = 2:0:1, cooled at 30 K/ps", "note": "Over 33 values, with a standard error of about 0.05. In 13, the form is shallow in r²SCAN, and may ionise in a larger cell. In 9, the form leaves a lasting rearrangement of the film. In 4, the form relaxes to another structure in HSE06.", "r²SCAN": -0.32, "LAK": -0.35, "HSE06": -0.37}, {"member": "In:Ga:Zn = 1:0:1, cooled at 10 K/ps", "note": "Over 26 values, with a standard error of about 0.05. In 5, the form is shallow in r²SCAN, and may ionise in a larger cell. In 1, the form leaves a lasting rearrangement of the film. In 1, the form relaxes to another structure in HSE06.", "r²SCAN": -0.2, "LAK": -0.22, "HSE06": -0.26}, {"member": "In:Ga:Zn = 1:0:2, cooled at 10 K/ps", "note": "Over 21 values, with a standard error of about 0.06. In 8, the form is shallow in r²SCAN, and may ionise in a larger cell. In 5, the form leaves a lasting rearrangement of the film. In 2, the form relaxes to another structure in HSE06. In 1, the form lies over another that a wider search found at its site.", "r²SCAN": -0.2, "LAK": -0.22, "HSE06": -0.25}, {"member": "In:Ga:Zn = 1:0:3, cooled at 30 K/ps", "note": "Over 22 values, with a standard error of about 0.05. In 15, the form is shallow in r²SCAN, and may ionise in a larger cell. In 5, the form leaves a lasting rearrangement of the film.", "r²SCAN": -0.37, "LAK": -0.4, "HSE06": -0.46}, {"member": "In:Ga:Zn = 1:0:5, cooled at 30 K/ps", "note": "Over 11 values, with a standard error of about 0.10. In 4, the form is shallow in r²SCAN, and may ionise in a larger cell. In 2, the form leaves a lasting rearrangement of the film.", "r²SCAN": -0.28, "LAK": -0.29}]}, {"quantity": "the mean over a film of the In 3d shift of the most changed metal within 4 Å at charge +2, with the hole, in eV", "methods_and_checks": ["Plane-wave PAW DFT in VASP 6.6.1, with the potentials In_d, Ga_d_GW, Zn, O and H, at 450 eV, in a periodic amorphous cell of about 72 metal atoms, made self-consistent at the one k-point (¼, ¼, ¼). Each run begins with a rough one in PBEsol, which in a charged cell gives a BRMIX warning, as it starts from neutral atoms. Every run is a single point at a structure that r²SCAN relaxed in our DFT code, in a cell that a learned potential had quenched. A defect's structure is a minimum from a search about one site. It needn't be the lowest there, nor its charge the stable one. The cell has one defect for about 100 O, and a uniform background cancels any charge. Its O are matched to the perfect film's by the least movement, which also names any vacant site, and a distance from the defect is from the nearest of that site and its H. r²SCAN and LAK are meta-GGAs, and HSE06 is a screened hybrid. A shift is a core electron's binding energy, as XPS sees it, less its element's mean in the perfect cell. An initial-state shift has no hole, and is that of the depth of r²SCAN's 1s level, for the metals too. A shift with the hole comes from the cost in total energy of taking an electron from one atom's O 1s, In 3d, Ga 2p or Zn 2p shell and out of the cell, while the valence electrons relax, without spin, and the atoms and the other core electrons are held. That cost less the 1s level's depth is set against its mean over eight O, or two atoms of that metal, drawn at random from the perfect cell, and the difference is added to the initial-state shift. A defect's cell is aligned with the perfect one on the levels of the half of the atoms that lie furthest from the defect. The atoms described are any hydroxyl's O, the nearest metal to any H on metal and, where electrons are trapped, the nearby metal or pair of metals whose spheres gain most s electrons in r²SCAN. Beside an H, those must also match the metals that hold the electrons in our DFT code. If that leaves no O or no metal, the most changed one is added, which is that within 4 Å whose 1s level the defect moves most, up or down. In, Ga and Zn count as bonded to O within 2.65, 2.35 and 2.5 Å, and to H within 2.45, 2.2 and 2.25, and H to O within 1.3. An initial-state shift can have the wrong sign beside a defect: in our first 450 or so defects, r²SCAN's hole added 0.4 to 1.0 eV at a hydroxyl, and took 0.3 to 1.0 eV from a metal with trapped electrons, 0.2 ± 0.1 from a hydride's metal and 0.1 ± 0.2 from an O beside a vacancy. Beside a charged defect that was alone, with no free carriers, the shifts would be roughly 0.2 eV higher for each positive charge and lower for each negative one, which can be 100% of them, and that isn't added. The few drawn atoms leave the zero of the shifts with a hole unsure by about 0.04 eV, or 8% of a shift of 0.5 eV. In five defects' cells, a cutoff of 600 eV or four k-points moved r²SCAN's shifts by at most 0.01 eV, or 2% of their mean size. Between gases, such shifts were within about 5% of those of PySCF with all electrons, though each metal had only two or three gases. No larger cell was tried, and no second code has repeated a film. Against hydroxyls' measured O 1s shifts in eight crystalline hydroxides and oxyhydroxides, r²SCAN's were 14% (0.16 eV) off on average, mostly too small, which passes our bar of 25%. LAK's and HSE06's were 12% off. In amorphous InGaZnO₄, ZnGa₂O₄ and ZnAl₂O₄, seven separations of O 1s from a metal's line, less the same in that metal's own oxide, were 92% (0.23 eV) off in r²SCAN, which misses that bar, though the sources themselves scatter by 0.1 to 0.3 eV. The shifts of metal–metal bonds in GaSe and InSe had the right sign and were 33% too small, but are too few for a test. No shift at a vacancy or a hydride was checked. Sites with no such form, which can be most of them, give no value. Two sites that lead to one form count once, and a quantity is over those that have it in all its methods. The methods share their atoms, so they can agree on a difference that is only the sample's scatter."], "members": [{"member": "In:Ga:Zn = 1:0:0, cooled at 30 K/ps", "note": "Over 29 values, with a standard error of about 0.05. In 10, the form leaves a lasting rearrangement of the film. In 1, the form relaxes to another structure in HSE06. In 2, the form lies over another that a wider search found at its site.", "r²SCAN": 0.36, "LAK": 0.36, "HSE06": 0.39}, {"member": "In:Ga:Zn = 5:0:1, cooled at 30 K/ps", "note": "Over 28 values, with a standard error of about 0.05. In 7, the form lies over another that a wider search found at its site. In 6, the form leaves a lasting rearrangement of the film. In 1, the form relaxes to another structure in HSE06.", "HSE06": 0.36}, {"member": "In:Ga:Zn = 2:0:1, cooled at 30 K/ps", "note": "Over 24 values, with a standard error of about 0.05. In 5, the form lies over another that a wider search found at its site. In 9, the form leaves a lasting rearrangement of the film. In 1, the form relaxes to another structure in HSE06.", "r²SCAN": 0.23, "LAK": 0.23, "HSE06": 0.28}, {"member": "In:Ga:Zn = 1:0:1, cooled at 10 K/ps", "note": "Over 15 values, with a standard error of about 0.07. In 5, the form leaves a lasting rearrangement of the film. In 5, the form lies over another that a wider search found at its site. In 3, the form relaxes to another structure in HSE06.", "r²SCAN": 0.29, "LAK": 0.28}, {"member": "In:Ga:Zn = 1:0:2, cooled at 10 K/ps", "note": "Over 9 values, with a standard error of about 0.07. In 3, the form leaves a lasting rearrangement of the film. In 1, the form relaxes to another structure in HSE06. In 1, the form lies over another that a wider search found at its site.", "r²SCAN": 0.3, "LAK": 0.3, "HSE06": 0.34}]}, {"quantity": "the mean over a film of the O 1s shift of the most changed O within 4 Å at charge +2, with the hole, in eV", "methods_and_checks": ["Plane-wave PAW DFT in VASP 6.6.1, with the potentials In_d, Ga_d_GW, Zn, O and H, at 450 eV, in a periodic amorphous cell of about 72 metal atoms, made self-consistent at the one k-point (¼, ¼, ¼). Each run begins with a rough one in PBEsol, which in a charged cell gives a BRMIX warning, as it starts from neutral atoms. Every run is a single point at a structure that r²SCAN relaxed in our DFT code, in a cell that a learned potential had quenched. A defect's structure is a minimum from a search about one site. It needn't be the lowest there, nor its charge the stable one. The cell has one defect for about 100 O, and a uniform background cancels any charge. Its O are matched to the perfect film's by the least movement, which also names any vacant site, and a distance from the defect is from the nearest of that site and its H. r²SCAN and LAK are meta-GGAs, and HSE06 is a screened hybrid. A shift is a core electron's binding energy, as XPS sees it, less its element's mean in the perfect cell. An initial-state shift has no hole, and is that of the depth of r²SCAN's 1s level, for the metals too. A shift with the hole comes from the cost in total energy of taking an electron from one atom's O 1s, In 3d, Ga 2p or Zn 2p shell and out of the cell, while the valence electrons relax, without spin, and the atoms and the other core electrons are held. That cost less the 1s level's depth is set against its mean over eight O, or two atoms of that metal, drawn at random from the perfect cell, and the difference is added to the initial-state shift. A defect's cell is aligned with the perfect one on the levels of the half of the atoms that lie furthest from the defect. The atoms described are any hydroxyl's O, the nearest metal to any H on metal and, where electrons are trapped, the nearby metal or pair of metals whose spheres gain most s electrons in r²SCAN. Beside an H, those must also match the metals that hold the electrons in our DFT code. If that leaves no O or no metal, the most changed one is added, which is that within 4 Å whose 1s level the defect moves most, up or down. In, Ga and Zn count as bonded to O within 2.65, 2.35 and 2.5 Å, and to H within 2.45, 2.2 and 2.25, and H to O within 1.3. An initial-state shift can have the wrong sign beside a defect: in our first 450 or so defects, r²SCAN's hole added 0.4 to 1.0 eV at a hydroxyl, and took 0.3 to 1.0 eV from a metal with trapped electrons, 0.2 ± 0.1 from a hydride's metal and 0.1 ± 0.2 from an O beside a vacancy. Beside a charged defect that was alone, with no free carriers, the shifts would be roughly 0.2 eV higher for each positive charge and lower for each negative one, which can be 100% of them, and that isn't added. The few drawn atoms leave the zero of the shifts with a hole unsure by about 0.04 eV, or 8% of a shift of 0.5 eV. In five defects' cells, a cutoff of 600 eV or four k-points moved r²SCAN's shifts by at most 0.01 eV, or 2% of their mean size. Between gases, such shifts were within about 5% of those of PySCF with all electrons, though each metal had only two or three gases. No larger cell was tried, and no second code has repeated a film. Against hydroxyls' measured O 1s shifts in eight crystalline hydroxides and oxyhydroxides, r²SCAN's were 14% (0.16 eV) off on average, mostly too small, which passes our bar of 25%. LAK's and HSE06's were 12% off. In amorphous InGaZnO₄, ZnGa₂O₄ and ZnAl₂O₄, seven separations of O 1s from a metal's line, less the same in that metal's own oxide, were 92% (0.23 eV) off in r²SCAN, which misses that bar, though the sources themselves scatter by 0.1 to 0.3 eV. The shifts of metal–metal bonds in GaSe and InSe had the right sign and were 33% too small, but are too few for a test. No shift at a vacancy or a hydride was checked. Sites with no such form, which can be most of them, give no value. Two sites that lead to one form count once, and a quantity is over those that have it in all its methods. The methods share their atoms, so they can agree on a difference that is only the sample's scatter."], "members": [{"member": "In:Ga:Zn = 1:0:0, cooled at 30 K/ps", "note": "Over 29 values, with a standard error of about 0.07. In 10, the form leaves a lasting rearrangement of the film. In 1, the form relaxes to another structure in HSE06. In 2, the form lies over another that a wider search found at its site.", "LAK": 0.35, "HSE06": 0.34}, {"member": "In:Ga:Zn = 5:0:1, cooled at 30 K/ps", "note": "Over 34 values, with a standard error of about 0.07. In 8, the form lies over another that a wider search found at its site. In 7, the form leaves a lasting rearrangement of the film. In 1, the form relaxes to another structure in HSE06.", "LAK": 0.35, "HSE06": 0.35}, {"member": "In:Ga:Zn = 2:0:1, cooled at 30 K/ps", "note": "Over 35 values, with a standard error of about 0.07. In 11, the form lies over another that a wider search found at its site. In 13, the form leaves a lasting rearrangement of the film. In 1, the form relaxes to another structure in HSE06.", "r²SCAN": 0.23, "LAK": 0.25, "HSE06": 0.25}, {"member": "In:Ga:Zn = 1:0:1, cooled at 10 K/ps", "note": "Over 32 values, with a standard error of about 0.07. In 11, the form leaves a lasting rearrangement of the film. In 6, the form lies over another that a wider search found at its site. In 3, the form relaxes to another structure in HSE06.", "r²SCAN": 0.36, "LAK": 0.37, "HSE06": 0.39}, {"member": "In:Ga:Zn = 1:0:2, cooled at 10 K/ps", "note": "Over 31 values, with a standard error of about 0.06. In 13, the form leaves a lasting rearrangement of the film. In 1, the form relaxes to another structure in HSE06. In 5, the form lies over another that a wider search found at its site.", "LAK": 0.32}, {"member": "In:Ga:Zn = 1:0:3, cooled at 30 K/ps", "note": "Over 34 values, with a standard error of about 0.07. In 11, the form leaves a lasting rearrangement of the film. In 8, the form lies over another that a wider search found at its site.", "LAK": 0.35, "HSE06": 0.36}, {"member": "In:Ga:Zn = 1:0:5, cooled at 30 K/ps", "note": "Over 25 values, with a standard error of about 0.08. In 9, the form leaves a lasting rearrangement of the film. In 2, the form lies over another that a wider search found at its site. In 1, the form relaxes to another structure in HSE06.", "LAK": 0.35, "HSE06": 0.36}]}, {"quantity": "the mean over a film of the O 1s shift of the most changed O within 4 Å at charge 0, with the hole, in eV", "methods_and_checks": ["Plane-wave PAW DFT in VASP 6.6.1, with the potentials In_d, Ga_d_GW, Zn, O and H, at 450 eV, in a periodic amorphous cell of about 72 metal atoms, made self-consistent at the one k-point (¼, ¼, ¼). Each run begins with a rough one in PBEsol, which in a charged cell gives a BRMIX warning, as it starts from neutral atoms. Every run is a single point at a structure that r²SCAN relaxed in our DFT code, in a cell that a learned potential had quenched. A defect's structure is a minimum from a search about one site. It needn't be the lowest there, nor its charge the stable one. The cell has one defect for about 100 O, and a uniform background cancels any charge. Its O are matched to the perfect film's by the least movement, which also names any vacant site, and a distance from the defect is from the nearest of that site and its H. r²SCAN and LAK are meta-GGAs, and HSE06 is a screened hybrid. A shift is a core electron's binding energy, as XPS sees it, less its element's mean in the perfect cell. An initial-state shift has no hole, and is that of the depth of r²SCAN's 1s level, for the metals too. A shift with the hole comes from the cost in total energy of taking an electron from one atom's O 1s, In 3d, Ga 2p or Zn 2p shell and out of the cell, while the valence electrons relax, without spin, and the atoms and the other core electrons are held. That cost less the 1s level's depth is set against its mean over eight O, or two atoms of that metal, drawn at random from the perfect cell, and the difference is added to the initial-state shift. A defect's cell is aligned with the perfect one on the levels of the half of the atoms that lie furthest from the defect. The atoms described are any hydroxyl's O, the nearest metal to any H on metal and, where electrons are trapped, the nearby metal or pair of metals whose spheres gain most s electrons in r²SCAN. Beside an H, those must also match the metals that hold the electrons in our DFT code. If that leaves no O or no metal, the most changed one is added, which is that within 4 Å whose 1s level the defect moves most, up or down. In, Ga and Zn count as bonded to O within 2.65, 2.35 and 2.5 Å, and to H within 2.45, 2.2 and 2.25, and H to O within 1.3. An initial-state shift can have the wrong sign beside a defect: in our first 450 or so defects, r²SCAN's hole added 0.4 to 1.0 eV at a hydroxyl, and took 0.3 to 1.0 eV from a metal with trapped electrons, 0.2 ± 0.1 from a hydride's metal and 0.1 ± 0.2 from an O beside a vacancy. Beside a charged defect that was alone, with no free carriers, the shifts would be roughly 0.2 eV higher for each positive charge and lower for each negative one, which can be 100% of them, and that isn't added. The few drawn atoms leave the zero of the shifts with a hole unsure by about 0.04 eV, or 8% of a shift of 0.5 eV. In five defects' cells, a cutoff of 600 eV or four k-points moved r²SCAN's shifts by at most 0.01 eV, or 2% of their mean size. Between gases, such shifts were within about 5% of those of PySCF with all electrons, though each metal had only two or three gases. No larger cell was tried, and no second code has repeated a film. Against hydroxyls' measured O 1s shifts in eight crystalline hydroxides and oxyhydroxides, r²SCAN's were 14% (0.16 eV) off on average, mostly too small, which passes our bar of 25%. LAK's and HSE06's were 12% off. In amorphous InGaZnO₄, ZnGa₂O₄ and ZnAl₂O₄, seven separations of O 1s from a metal's line, less the same in that metal's own oxide, were 92% (0.23 eV) off in r²SCAN, which misses that bar, though the sources themselves scatter by 0.1 to 0.3 eV. The shifts of metal–metal bonds in GaSe and InSe had the right sign and were 33% too small, but are too few for a test. No shift at a vacancy or a hydride was checked. Sites with no such form, which can be most of them, give no value. Two sites that lead to one form count once, and a quantity is over those that have it in all its methods. The methods share their atoms, so they can agree on a difference that is only the sample's scatter."], "members": [{"member": "In:Ga:Zn = 1:0:0, cooled at 30 K/ps", "note": "Over 21 values, with a standard error of about 0.06. In 15, the form is shallow in r²SCAN, and may ionise in a larger cell. In 5, the form relaxes to another structure in HSE06. In 4, the form leaves a lasting rearrangement of the film.", "r²SCAN": 0.06, "LAK": 0.04, "HSE06": 0.04}, {"member": "In:Ga:Zn = 5:0:1, cooled at 30 K/ps", "note": "Over 21 values, with a standard error of about 0.09. In 2, the form relaxes to another structure in HSE06. In 12, the form is shallow in r²SCAN, and may ionise in a larger cell. In 2, the form leaves a lasting rearrangement of the film.", "r²SCAN": 0.05, "LAK": 0.03, "HSE06": 0.03}, {"member": "In:Ga:Zn = 2:0:1, cooled at 30 K/ps", "note": "Over 23 values, with a standard error of about 0.06. In 9, the form is shallow in r²SCAN, and may ionise in a larger cell. In 7, the form leaves a lasting rearrangement of the film. In 2, the form relaxes to another structure in HSE06.", "r²SCAN": -0.1, "LAK": -0.11, "HSE06": -0.12}, {"member": "In:Ga:Zn = 1:0:1, cooled at 10 K/ps", "note": "Over 25 values, with a standard error of about 0.06. In 6, the form is shallow in r²SCAN, and may ionise in a larger cell. In 2, the form leaves a lasting rearrangement of the film. In 1, the form relaxes to another structure in HSE06.", "r²SCAN": -0.03, "LAK": -0.05, "HSE06": -0.05}, {"member": "In:Ga:Zn = 1:0:2, cooled at 10 K/ps", "note": "Over 26 values, with a standard error of about 0.06. In 8, the form is shallow in r²SCAN, and may ionise in a larger cell. In 5, the form leaves a lasting rearrangement of the film. In 2, the form relaxes to another structure in HSE06. In 1, the form lies over another that a wider search found at its site.", "r²SCAN": -0.05, "LAK": -0.07, "HSE06": -0.08}, {"member": "In:Ga:Zn = 1:0:3, cooled at 30 K/ps", "note": "Over 27 values, with a standard error of about 0.07. In 15, the form is shallow in r²SCAN, and may ionise in a larger cell. In 1, the form relaxes to another structure in HSE06. In 7, the form leaves a lasting rearrangement of the film.", "r²SCAN": -0.03, "LAK": -0.05, "HSE06": -0.05}, {"member": "In:Ga:Zn = 1:0:5, cooled at 30 K/ps", "note": "Over 24 values, with a standard error of about 0.07. In 10, the form is shallow in r²SCAN, and may ionise in a larger cell. In 3, the form leaves a lasting rearrangement of the film.", "r²SCAN": -0.02, "LAK": -0.04, "HSE06": -0.04}], "agreement": {"margin": 0.12, "all methods": {"on_each_member's_sign": {"agree": 0, "disagree": 0, "too_close_to_tell": 7}, "on_each_pair's_order": {"agree": 2, "disagree": 0, "too_close_to_tell": 19}}, "LAK against r²SCAN": {"on_each_member's_sign": {"agree": 0, "disagree": 0, "too_close_to_tell": 7}, "on_each_pair's_order": {"agree": 2, "disagree": 0, "too_close_to_tell": 19}, "mean_difference": -0.0186, "mean_absolute_difference_as_percent_of_the_mean_size": null, "mean_absolute_difference_in_changes_between_members_as_percent_of_their_mean_size": null}, "HSE06 against r²SCAN": {"on_each_member's_sign": {"agree": 0, "disagree": 0, "too_close_to_tell": 7}, "on_each_pair's_order": {"agree": 2, "disagree": 0, "too_close_to_tell": 19}, "mean_difference": -0.0214, "mean_absolute_difference_as_percent_of_the_mean_size": null, "mean_absolute_difference_in_changes_between_members_as_percent_of_their_mean_size": null}}}, {"quantity": "the mean over a film of the change from the perfect film in the mean initial-state shift of the O within 4 Å of the defect at charge +2, in eV", "methods_and_checks": ["Plane-wave PAW DFT in VASP 6.6.1, with the potentials In_d, Ga_d_GW, Zn, O and H, at 450 eV, in a periodic amorphous cell of about 72 metal atoms, made self-consistent at the one k-point (¼, ¼, ¼). Each run begins with a rough one in PBEsol, which in a charged cell gives a BRMIX warning, as it starts from neutral atoms. Every run is a single point at a structure that r²SCAN relaxed in our DFT code, in a cell that a learned potential had quenched. A defect's structure is a minimum from a search about one site. It needn't be the lowest there, nor its charge the stable one. The cell has one defect for about 100 O, and a uniform background cancels any charge. Its O are matched to the perfect film's by the least movement, which also names any vacant site, and a distance from the defect is from the nearest of that site and its H. r²SCAN and LAK are meta-GGAs, and HSE06 is a screened hybrid. A shift is a core electron's binding energy, as XPS sees it, less its element's mean in the perfect cell. An initial-state shift has no hole, and is that of the depth of r²SCAN's 1s level, for the metals too. A shift with the hole comes from the cost in total energy of taking an electron from one atom's O 1s, In 3d, Ga 2p or Zn 2p shell and out of the cell, while the valence electrons relax, without spin, and the atoms and the other core electrons are held. That cost less the 1s level's depth is set against its mean over eight O, or two atoms of that metal, drawn at random from the perfect cell, and the difference is added to the initial-state shift. A defect's cell is aligned with the perfect one on the levels of the half of the atoms that lie furthest from the defect. The atoms described are any hydroxyl's O, the nearest metal to any H on metal and, where electrons are trapped, the nearby metal or pair of metals whose spheres gain most s electrons in r²SCAN. Beside an H, those must also match the metals that hold the electrons in our DFT code. If that leaves no O or no metal, the most changed one is added, which is that within 4 Å whose 1s level the defect moves most, up or down. In, Ga and Zn count as bonded to O within 2.65, 2.35 and 2.5 Å, and to H within 2.45, 2.2 and 2.25, and H to O within 1.3. An initial-state shift can have the wrong sign beside a defect: in our first 450 or so defects, r²SCAN's hole added 0.4 to 1.0 eV at a hydroxyl, and took 0.3 to 1.0 eV from a metal with trapped electrons, 0.2 ± 0.1 from a hydride's metal and 0.1 ± 0.2 from an O beside a vacancy. Beside a charged defect that was alone, with no free carriers, the shifts would be roughly 0.2 eV higher for each positive charge and lower for each negative one, which can be 100% of them, and that isn't added. The few drawn atoms leave the zero of the shifts with a hole unsure by about 0.04 eV, or 8% of a shift of 0.5 eV. In five defects' cells, a cutoff of 600 eV or four k-points moved r²SCAN's shifts by at most 0.01 eV, or 2% of their mean size. Between gases, such shifts were within about 5% of those of PySCF with all electrons, though each metal had only two or three gases. No larger cell was tried, and no second code has repeated a film. Against hydroxyls' measured O 1s shifts in eight crystalline hydroxides and oxyhydroxides, r²SCAN's were 14% (0.16 eV) off on average, mostly too small, which passes our bar of 25%. LAK's and HSE06's were 12% off. In amorphous InGaZnO₄, ZnGa₂O₄ and ZnAl₂O₄, seven separations of O 1s from a metal's line, less the same in that metal's own oxide, were 92% (0.23 eV) off in r²SCAN, which misses that bar, though the sources themselves scatter by 0.1 to 0.3 eV. The shifts of metal–metal bonds in GaSe and InSe had the right sign and were 33% too small, but are too few for a test. No shift at a vacancy or a hydride was checked. Sites with no such form, which can be most of them, give no value. Two sites that lead to one form count once, and a quantity is over those that have it in all its methods. The methods share their atoms, so they can agree on a difference that is only the sample's scatter."], "members": [{"member": "In:Ga:Zn = 1:0:0, cooled at 30 K/ps", "note": "Over 29 values, with a standard error of about 0.02. In 10, the form leaves a lasting rearrangement of the film. In 1, the form relaxes to another structure in HSE06. In 2, the form lies over another that a wider search found at its site.", "r²SCAN": 0.18}, {"member": "In:Ga:Zn = 5:0:1, cooled at 30 K/ps", "note": "Over 34 values, with a standard error of about 0.02. In 8, the form lies over another that a wider search found at its site. In 7, the form leaves a lasting rearrangement of the film. In 1, the form relaxes to another structure in HSE06.", "r²SCAN": 0.17}, {"member": "In:Ga:Zn = 2:0:1, cooled at 30 K/ps", "note": "Over 35 values, with a standard error of about 0.02. In 11, the form lies over another that a wider search found at its site. In 13, the form leaves a lasting rearrangement of the film. In 1, the form relaxes to another structure in HSE06.", "r²SCAN": 0.16}, {"member": "In:Ga:Zn = 1:0:1, cooled at 10 K/ps", "note": "Over 32 values, with a standard error of about 0.02. In 11, the form leaves a lasting rearrangement of the film. In 6, the form lies over another that a wider search found at its site. In 3, the form relaxes to another structure in HSE06.", "r²SCAN": 0.14}, {"member": "In:Ga:Zn = 1:0:2, cooled at 10 K/ps", "note": "Over 31 values, with a standard error of about 0.02. In 13, the form leaves a lasting rearrangement of the film. In 1, the form relaxes to another structure in HSE06. In 5, the form lies over another that a wider search found at its site.", "r²SCAN": 0.18}, {"member": "In:Ga:Zn = 1:0:3, cooled at 30 K/ps", "note": "Over 34 values, with a standard error of about 0.02. In 11, the form leaves a lasting rearrangement of the film. In 8, the form lies over another that a wider search found at its site.", "r²SCAN": 0.17}, {"member": "In:Ga:Zn = 1:0:5, cooled at 30 K/ps", "note": "Over 25 values, with a standard error of about 0.03. In 9, the form leaves a lasting rearrangement of the film. In 2, the form lies over another that a wider search found at its site. In 1, the form relaxes to another structure in HSE06.", "r²SCAN": 0.18}]}, {"quantity": "the mean over a film of the change from the perfect film in the mean initial-state shift of the O within 4 Å of the defect at charge 0, in eV", "methods_and_checks": ["Plane-wave PAW DFT in VASP 6.6.1, with the potentials In_d, Ga_d_GW, Zn, O and H, at 450 eV, in a periodic amorphous cell of about 72 metal atoms, made self-consistent at the one k-point (¼, ¼, ¼). Each run begins with a rough one in PBEsol, which in a charged cell gives a BRMIX warning, as it starts from neutral atoms. Every run is a single point at a structure that r²SCAN relaxed in our DFT code, in a cell that a learned potential had quenched. A defect's structure is a minimum from a search about one site. It needn't be the lowest there, nor its charge the stable one. The cell has one defect for about 100 O, and a uniform background cancels any charge. Its O are matched to the perfect film's by the least movement, which also names any vacant site, and a distance from the defect is from the nearest of that site and its H. r²SCAN and LAK are meta-GGAs, and HSE06 is a screened hybrid. A shift is a core electron's binding energy, as XPS sees it, less its element's mean in the perfect cell. An initial-state shift has no hole, and is that of the depth of r²SCAN's 1s level, for the metals too. A shift with the hole comes from the cost in total energy of taking an electron from one atom's O 1s, In 3d, Ga 2p or Zn 2p shell and out of the cell, while the valence electrons relax, without spin, and the atoms and the other core electrons are held. That cost less the 1s level's depth is set against its mean over eight O, or two atoms of that metal, drawn at random from the perfect cell, and the difference is added to the initial-state shift. A defect's cell is aligned with the perfect one on the levels of the half of the atoms that lie furthest from the defect. The atoms described are any hydroxyl's O, the nearest metal to any H on metal and, where electrons are trapped, the nearby metal or pair of metals whose spheres gain most s electrons in r²SCAN. Beside an H, those must also match the metals that hold the electrons in our DFT code. If that leaves no O or no metal, the most changed one is added, which is that within 4 Å whose 1s level the defect moves most, up or down. In, Ga and Zn count as bonded to O within 2.65, 2.35 and 2.5 Å, and to H within 2.45, 2.2 and 2.25, and H to O within 1.3. An initial-state shift can have the wrong sign beside a defect: in our first 450 or so defects, r²SCAN's hole added 0.4 to 1.0 eV at a hydroxyl, and took 0.3 to 1.0 eV from a metal with trapped electrons, 0.2 ± 0.1 from a hydride's metal and 0.1 ± 0.2 from an O beside a vacancy. Beside a charged defect that was alone, with no free carriers, the shifts would be roughly 0.2 eV higher for each positive charge and lower for each negative one, which can be 100% of them, and that isn't added. The few drawn atoms leave the zero of the shifts with a hole unsure by about 0.04 eV, or 8% of a shift of 0.5 eV. In five defects' cells, a cutoff of 600 eV or four k-points moved r²SCAN's shifts by at most 0.01 eV, or 2% of their mean size. Between gases, such shifts were within about 5% of those of PySCF with all electrons, though each metal had only two or three gases. No larger cell was tried, and no second code has repeated a film. Against hydroxyls' measured O 1s shifts in eight crystalline hydroxides and oxyhydroxides, r²SCAN's were 14% (0.16 eV) off on average, mostly too small, which passes our bar of 25%. LAK's and HSE06's were 12% off. In amorphous InGaZnO₄, ZnGa₂O₄ and ZnAl₂O₄, seven separations of O 1s from a metal's line, less the same in that metal's own oxide, were 92% (0.23 eV) off in r²SCAN, which misses that bar, though the sources themselves scatter by 0.1 to 0.3 eV. The shifts of metal–metal bonds in GaSe and InSe had the right sign and were 33% too small, but are too few for a test. No shift at a vacancy or a hydride was checked. Sites with no such form, which can be most of them, give no value. Two sites that lead to one form count once, and a quantity is over those that have it in all its methods. The methods share their atoms, so they can agree on a difference that is only the sample's scatter."], "members": [{"member": "In:Ga:Zn = 1:0:0, cooled at 30 K/ps", "note": "Over 21 values, with a standard error of about 0.02. In 15, the form is shallow in r²SCAN, and may ionise in a larger cell. In 5, the form relaxes to another structure in HSE06. In 4, the form leaves a lasting rearrangement of the film.", "r²SCAN": 0.06}, {"member": "In:Ga:Zn = 5:0:1, cooled at 30 K/ps", "note": "Over 21 values, with a standard error of about 0.02. In 2, the form relaxes to another structure in HSE06. In 12, the form is shallow in r²SCAN, and may ionise in a larger cell. In 2, the form leaves a lasting rearrangement of the film.", "r²SCAN": 0.06}, {"member": "In:Ga:Zn = 2:0:1, cooled at 30 K/ps", "note": "Over 23 values, with a standard error of about 0.03. In 9, the form is shallow in r²SCAN, and may ionise in a larger cell. In 7, the form leaves a lasting rearrangement of the film. In 2, the form relaxes to another structure in HSE06.", "r²SCAN": 0.06}, {"member": "In:Ga:Zn = 1:0:1, cooled at 10 K/ps", "note": "Over 25 values, with a standard error of about 0.01. In 6, the form is shallow in r²SCAN, and may ionise in a larger cell. In 2, the form leaves a lasting rearrangement of the film. In 1, the form relaxes to another structure in HSE06.", "r²SCAN": 0.03}, {"member": "In:Ga:Zn = 1:0:2, cooled at 10 K/ps", "note": "Over 26 values, with a standard error of about 0.01. In 8, the form is shallow in r²SCAN, and may ionise in a larger cell. In 5, the form leaves a lasting rearrangement of the film. In 2, the form relaxes to another structure in HSE06. In 1, the form lies over another that a wider search found at its site.", "r²SCAN": 0.03}, {"member": "In:Ga:Zn = 1:0:3, cooled at 30 K/ps", "note": "Over 27 values, with a standard error of about 0.01. In 15, the form is shallow in r²SCAN, and may ionise in a larger cell. In 1, the form relaxes to another structure in HSE06. In 7, the form leaves a lasting rearrangement of the film.", "r²SCAN": 0.03}, {"member": "In:Ga:Zn = 1:0:5, cooled at 30 K/ps", "note": "Over 24 values, with a standard error of about 0.01. In 10, the form is shallow in r²SCAN, and may ionise in a larger cell. In 3, the form leaves a lasting rearrangement of the film.", "r²SCAN": 0.07}]}, {"quantity": "the mean over a film of the change from the perfect film in the number of the cell's O with an initial-state shift of over +0.8 eV at charge +2", "methods_and_checks": ["Plane-wave PAW DFT in VASP 6.6.1, with the potentials In_d, Ga_d_GW, Zn, O and H, at 450 eV, in a periodic amorphous cell of about 72 metal atoms, made self-consistent at the one k-point (¼, ¼, ¼). Each run begins with a rough one in PBEsol, which in a charged cell gives a BRMIX warning, as it starts from neutral atoms. Every run is a single point at a structure that r²SCAN relaxed in our DFT code, in a cell that a learned potential had quenched. A defect's structure is a minimum from a search about one site. It needn't be the lowest there, nor its charge the stable one. The cell has one defect for about 100 O, and a uniform background cancels any charge. Its O are matched to the perfect film's by the least movement, which also names any vacant site, and a distance from the defect is from the nearest of that site and its H. r²SCAN and LAK are meta-GGAs, and HSE06 is a screened hybrid. A shift is a core electron's binding energy, as XPS sees it, less its element's mean in the perfect cell. An initial-state shift has no hole, and is that of the depth of r²SCAN's 1s level, for the metals too. A shift with the hole comes from the cost in total energy of taking an electron from one atom's O 1s, In 3d, Ga 2p or Zn 2p shell and out of the cell, while the valence electrons relax, without spin, and the atoms and the other core electrons are held. That cost less the 1s level's depth is set against its mean over eight O, or two atoms of that metal, drawn at random from the perfect cell, and the difference is added to the initial-state shift. A defect's cell is aligned with the perfect one on the levels of the half of the atoms that lie furthest from the defect. The atoms described are any hydroxyl's O, the nearest metal to any H on metal and, where electrons are trapped, the nearby metal or pair of metals whose spheres gain most s electrons in r²SCAN. Beside an H, those must also match the metals that hold the electrons in our DFT code. If that leaves no O or no metal, the most changed one is added, which is that within 4 Å whose 1s level the defect moves most, up or down. In, Ga and Zn count as bonded to O within 2.65, 2.35 and 2.5 Å, and to H within 2.45, 2.2 and 2.25, and H to O within 1.3. An initial-state shift can have the wrong sign beside a defect: in our first 450 or so defects, r²SCAN's hole added 0.4 to 1.0 eV at a hydroxyl, and took 0.3 to 1.0 eV from a metal with trapped electrons, 0.2 ± 0.1 from a hydride's metal and 0.1 ± 0.2 from an O beside a vacancy. Beside a charged defect that was alone, with no free carriers, the shifts would be roughly 0.2 eV higher for each positive charge and lower for each negative one, which can be 100% of them, and that isn't added. The few drawn atoms leave the zero of the shifts with a hole unsure by about 0.04 eV, or 8% of a shift of 0.5 eV. In five defects' cells, a cutoff of 600 eV or four k-points moved r²SCAN's shifts by at most 0.01 eV, or 2% of their mean size. Between gases, such shifts were within about 5% of those of PySCF with all electrons, though each metal had only two or three gases. No larger cell was tried, and no second code has repeated a film. Against hydroxyls' measured O 1s shifts in eight crystalline hydroxides and oxyhydroxides, r²SCAN's were 14% (0.16 eV) off on average, mostly too small, which passes our bar of 25%. LAK's and HSE06's were 12% off. In amorphous InGaZnO₄, ZnGa₂O₄ and ZnAl₂O₄, seven separations of O 1s from a metal's line, less the same in that metal's own oxide, were 92% (0.23 eV) off in r²SCAN, which misses that bar, though the sources themselves scatter by 0.1 to 0.3 eV. The shifts of metal–metal bonds in GaSe and InSe had the right sign and were 33% too small, but are too few for a test. No shift at a vacancy or a hydride was checked. Sites with no such form, which can be most of them, give no value. Two sites that lead to one form count once, and a quantity is over those that have it in all its methods. The methods share their atoms, so they can agree on a difference that is only the sample's scatter."], "members": [{"member": "In:Ga:Zn = 1:0:0, cooled at 30 K/ps", "note": "Over 29 values, with a standard error of about 0.21. In 10, the form leaves a lasting rearrangement of the film. In 1, the form relaxes to another structure in HSE06. In 2, the form lies over another that a wider search found at its site.", "r²SCAN": 0.62}, {"member": "In:Ga:Zn = 5:0:1, cooled at 30 K/ps", "note": "Over 34 values, with a standard error of about 0.19. In 8, the form lies over another that a wider search found at its site. In 7, the form leaves a lasting rearrangement of the film. In 1, the form relaxes to another structure in HSE06.", "r²SCAN": 0.38}, {"member": "In:Ga:Zn = 2:0:1, cooled at 30 K/ps", "note": "Over 35 values, with a standard error of about 0.17. In 11, the form lies over another that a wider search found at its site. In 13, the form leaves a lasting rearrangement of the film. In 1, the form relaxes to another structure in HSE06.", "r²SCAN": 0.49}, {"member": "In:Ga:Zn = 1:0:1, cooled at 10 K/ps", "note": "Over 32 values, with a standard error of about 0.13. In 11, the form leaves a lasting rearrangement of the film. In 6, the form lies over another that a wider search found at its site. In 3, the form relaxes to another structure in HSE06.", "r²SCAN": 0.19}, {"member": "In:Ga:Zn = 1:0:2, cooled at 10 K/ps", "note": "Over 31 values, with a standard error of about 0.10. In 13, the form leaves a lasting rearrangement of the film. In 1, the form relaxes to another structure in HSE06. In 5, the form lies over another that a wider search found at its site.", "r²SCAN": 0.35}, {"member": "In:Ga:Zn = 1:0:3, cooled at 30 K/ps", "note": "Over 34 values, with a standard error of about 0.15. In 11, the form leaves a lasting rearrangement of the film. In 8, the form lies over another that a wider search found at its site.", "r²SCAN": 0.15}, {"member": "In:Ga:Zn = 1:0:5, cooled at 30 K/ps", "note": "Over 25 values, with a standard error of about 0.18. In 9, the form leaves a lasting rearrangement of the film. In 2, the form lies over another that a wider search found at its site. In 1, the form relaxes to another structure in HSE06.", "r²SCAN": 0.48}]}, {"quantity": "the mean over a film of the change from the perfect film in the number of the cell's O with an initial-state shift of over +0.8 eV at charge 0", "methods_and_checks": ["Plane-wave PAW DFT in VASP 6.6.1, with the potentials In_d, Ga_d_GW, Zn, O and H, at 450 eV, in a periodic amorphous cell of about 72 metal atoms, made self-consistent at the one k-point (¼, ¼, ¼). Each run begins with a rough one in PBEsol, which in a charged cell gives a BRMIX warning, as it starts from neutral atoms. Every run is a single point at a structure that r²SCAN relaxed in our DFT code, in a cell that a learned potential had quenched. A defect's structure is a minimum from a search about one site. It needn't be the lowest there, nor its charge the stable one. The cell has one defect for about 100 O, and a uniform background cancels any charge. Its O are matched to the perfect film's by the least movement, which also names any vacant site, and a distance from the defect is from the nearest of that site and its H. r²SCAN and LAK are meta-GGAs, and HSE06 is a screened hybrid. A shift is a core electron's binding energy, as XPS sees it, less its element's mean in the perfect cell. An initial-state shift has no hole, and is that of the depth of r²SCAN's 1s level, for the metals too. A shift with the hole comes from the cost in total energy of taking an electron from one atom's O 1s, In 3d, Ga 2p or Zn 2p shell and out of the cell, while the valence electrons relax, without spin, and the atoms and the other core electrons are held. That cost less the 1s level's depth is set against its mean over eight O, or two atoms of that metal, drawn at random from the perfect cell, and the difference is added to the initial-state shift. A defect's cell is aligned with the perfect one on the levels of the half of the atoms that lie furthest from the defect. The atoms described are any hydroxyl's O, the nearest metal to any H on metal and, where electrons are trapped, the nearby metal or pair of metals whose spheres gain most s electrons in r²SCAN. Beside an H, those must also match the metals that hold the electrons in our DFT code. If that leaves no O or no metal, the most changed one is added, which is that within 4 Å whose 1s level the defect moves most, up or down. In, Ga and Zn count as bonded to O within 2.65, 2.35 and 2.5 Å, and to H within 2.45, 2.2 and 2.25, and H to O within 1.3. An initial-state shift can have the wrong sign beside a defect: in our first 450 or so defects, r²SCAN's hole added 0.4 to 1.0 eV at a hydroxyl, and took 0.3 to 1.0 eV from a metal with trapped electrons, 0.2 ± 0.1 from a hydride's metal and 0.1 ± 0.2 from an O beside a vacancy. Beside a charged defect that was alone, with no free carriers, the shifts would be roughly 0.2 eV higher for each positive charge and lower for each negative one, which can be 100% of them, and that isn't added. The few drawn atoms leave the zero of the shifts with a hole unsure by about 0.04 eV, or 8% of a shift of 0.5 eV. In five defects' cells, a cutoff of 600 eV or four k-points moved r²SCAN's shifts by at most 0.01 eV, or 2% of their mean size. Between gases, such shifts were within about 5% of those of PySCF with all electrons, though each metal had only two or three gases. No larger cell was tried, and no second code has repeated a film. Against hydroxyls' measured O 1s shifts in eight crystalline hydroxides and oxyhydroxides, r²SCAN's were 14% (0.16 eV) off on average, mostly too small, which passes our bar of 25%. LAK's and HSE06's were 12% off. In amorphous InGaZnO₄, ZnGa₂O₄ and ZnAl₂O₄, seven separations of O 1s from a metal's line, less the same in that metal's own oxide, were 92% (0.23 eV) off in r²SCAN, which misses that bar, though the sources themselves scatter by 0.1 to 0.3 eV. The shifts of metal–metal bonds in GaSe and InSe had the right sign and were 33% too small, but are too few for a test. No shift at a vacancy or a hydride was checked. Sites with no such form, which can be most of them, give no value. Two sites that lead to one form count once, and a quantity is over those that have it in all its methods. The methods share their atoms, so they can agree on a difference that is only the sample's scatter."], "members": [{"member": "In:Ga:Zn = 1:0:0, cooled at 30 K/ps", "note": "Over 21 values, with a standard error of about 0.17. In 15, the form is shallow in r²SCAN, and may ionise in a larger cell. In 5, the form relaxes to another structure in HSE06. In 4, the form leaves a lasting rearrangement of the film.", "r²SCAN": 0.14}, {"member": "In:Ga:Zn = 5:0:1, cooled at 30 K/ps", "note": "Over 21 values, with a standard error of about 0.19. In 2, the form relaxes to another structure in HSE06. In 12, the form is shallow in r²SCAN, and may ionise in a larger cell. In 2, the form leaves a lasting rearrangement of the film.", "r²SCAN": 0.24}, {"member": "In:Ga:Zn = 2:0:1, cooled at 30 K/ps", "note": "Over 23 values, with a standard error of about 0.12. In 9, the form is shallow in r²SCAN, and may ionise in a larger cell. In 7, the form leaves a lasting rearrangement of the film. In 2, the form relaxes to another structure in HSE06.", "r²SCAN": 0.04}, {"member": "In:Ga:Zn = 1:0:1, cooled at 10 K/ps", "note": "Over 25 values, with a standard error of about 0.09. In 6, the form is shallow in r²SCAN, and may ionise in a larger cell. In 2, the form leaves a lasting rearrangement of the film. In 1, the form relaxes to another structure in HSE06.", "r²SCAN": -0.04}, {"member": "In:Ga:Zn = 1:0:2, cooled at 10 K/ps", "note": "Over 26 values, with a standard error of about 0.05. In 8, the form is shallow in r²SCAN, and may ionise in a larger cell. In 5, the form leaves a lasting rearrangement of the film. In 2, the form relaxes to another structure in HSE06. In 1, the form lies over another that a wider search found at its site.", "r²SCAN": 0.08}, {"member": "In:Ga:Zn = 1:0:3, cooled at 30 K/ps", "note": "Over 27 values, with a standard error of about 0.09. In 15, the form is shallow in r²SCAN, and may ionise in a larger cell. In 1, the form relaxes to another structure in HSE06. In 7, the form leaves a lasting rearrangement of the film.", "r²SCAN": -0.15}, {"member": "In:Ga:Zn = 1:0:5, cooled at 30 K/ps", "note": "Over 24 values, with a standard error of about 0.08. In 10, the form is shallow in r²SCAN, and may ionise in a larger cell. In 3, the form leaves a lasting rearrangement of the film.", "r²SCAN": 0.17}]}, {"quantity": "the mean over a film of the Zn 2p shift of the most changed metal within 4 Å at charge +2, with the hole, in eV", "methods_and_checks": ["Plane-wave PAW DFT in VASP 6.6.1, with the potentials In_d, Ga_d_GW, Zn, O and H, at 450 eV, in a periodic amorphous cell of about 72 metal atoms, made self-consistent at the one k-point (¼, ¼, ¼). Each run begins with a rough one in PBEsol, which in a charged cell gives a BRMIX warning, as it starts from neutral atoms. Every run is a single point at a structure that r²SCAN relaxed in our DFT code, in a cell that a learned potential had quenched. A defect's structure is a minimum from a search about one site. It needn't be the lowest there, nor its charge the stable one. The cell has one defect for about 100 O, and a uniform background cancels any charge. Its O are matched to the perfect film's by the least movement, which also names any vacant site, and a distance from the defect is from the nearest of that site and its H. r²SCAN and LAK are meta-GGAs, and HSE06 is a screened hybrid. A shift is a core electron's binding energy, as XPS sees it, less its element's mean in the perfect cell. An initial-state shift has no hole, and is that of the depth of r²SCAN's 1s level, for the metals too. A shift with the hole comes from the cost in total energy of taking an electron from one atom's O 1s, In 3d, Ga 2p or Zn 2p shell and out of the cell, while the valence electrons relax, without spin, and the atoms and the other core electrons are held. That cost less the 1s level's depth is set against its mean over eight O, or two atoms of that metal, drawn at random from the perfect cell, and the difference is added to the initial-state shift. A defect's cell is aligned with the perfect one on the levels of the half of the atoms that lie furthest from the defect. The atoms described are any hydroxyl's O, the nearest metal to any H on metal and, where electrons are trapped, the nearby metal or pair of metals whose spheres gain most s electrons in r²SCAN. Beside an H, those must also match the metals that hold the electrons in our DFT code. If that leaves no O or no metal, the most changed one is added, which is that within 4 Å whose 1s level the defect moves most, up or down. In, Ga and Zn count as bonded to O within 2.65, 2.35 and 2.5 Å, and to H within 2.45, 2.2 and 2.25, and H to O within 1.3. An initial-state shift can have the wrong sign beside a defect: in our first 450 or so defects, r²SCAN's hole added 0.4 to 1.0 eV at a hydroxyl, and took 0.3 to 1.0 eV from a metal with trapped electrons, 0.2 ± 0.1 from a hydride's metal and 0.1 ± 0.2 from an O beside a vacancy. Beside a charged defect that was alone, with no free carriers, the shifts would be roughly 0.2 eV higher for each positive charge and lower for each negative one, which can be 100% of them, and that isn't added. The few drawn atoms leave the zero of the shifts with a hole unsure by about 0.04 eV, or 8% of a shift of 0.5 eV. In five defects' cells, a cutoff of 600 eV or four k-points moved r²SCAN's shifts by at most 0.01 eV, or 2% of their mean size. Between gases, such shifts were within about 5% of those of PySCF with all electrons, though each metal had only two or three gases. No larger cell was tried, and no second code has repeated a film. Against hydroxyls' measured O 1s shifts in eight crystalline hydroxides and oxyhydroxides, r²SCAN's were 14% (0.16 eV) off on average, mostly too small, which passes our bar of 25%. LAK's and HSE06's were 12% off. In amorphous InGaZnO₄, ZnGa₂O₄ and ZnAl₂O₄, seven separations of O 1s from a metal's line, less the same in that metal's own oxide, were 92% (0.23 eV) off in r²SCAN, which misses that bar, though the sources themselves scatter by 0.1 to 0.3 eV. The shifts of metal–metal bonds in GaSe and InSe had the right sign and were 33% too small, but are too few for a test. No shift at a vacancy or a hydride was checked. Sites with no such form, which can be most of them, give no value. Two sites that lead to one form count once, and a quantity is over those that have it in all its methods. The methods share their atoms, so they can agree on a difference that is only the sample's scatter."], "members": [{"member": "In:Ga:Zn = 5:0:1, cooled at 30 K/ps", "note": "Over 6 values, with a standard error of about 0.08. In 1, the form lies over another that a wider search found at its site. In 1, the form leaves a lasting rearrangement of the film.", "r²SCAN": 0.66, "LAK": 0.68, "HSE06": 0.68}, {"member": "In:Ga:Zn = 2:0:1, cooled at 30 K/ps", "note": "Over 11 values, with a standard error of about 0.11. In 4, the form leaves a lasting rearrangement of the film. In 6, the form lies over another that a wider search found at its site."}, {"member": "In:Ga:Zn = 1:0:1, cooled at 10 K/ps", "note": "Over 17 values, with a standard error of about 0.08. In 6, the form leaves a lasting rearrangement of the film. In 1, the form lies over another that a wider search found at its site.", "r²SCAN": 0.58, "LAK": 0.59, "HSE06": 0.62}, {"member": "In:Ga:Zn = 1:0:2, cooled at 10 K/ps", "note": "Over 22 values, with a standard error of about 0.08. In 10, the form leaves a lasting rearrangement of the film. In 4, the form lies over another that a wider search found at its site.", "r²SCAN": 0.67, "LAK": 0.68, "HSE06": 0.72}, {"member": "In:Ga:Zn = 1:0:3, cooled at 30 K/ps", "note": "Over 31 values, with a standard error of about 0.05. In 9, the form leaves a lasting rearrangement of the film. In 8, the form lies over another that a wider search found at its site.", "r²SCAN": 0.5, "LAK": 0.49, "HSE06": 0.55}, {"member": "In:Ga:Zn = 1:0:5, cooled at 30 K/ps", "note": "Over 24 values, with a standard error of about 0.07. In 8, the form leaves a lasting rearrangement of the film. In 2, the form lies over another that a wider search found at its site. In 1, the form relaxes to another structure in HSE06.", "r²SCAN": 0.62, "LAK": 0.63, "HSE06": 0.68}]}, {"quantity": "the mean over a film of the Zn 2p shift of a metal with a share of the trapped electrons at charge 0, with the hole, in eV", "methods_and_checks": ["Plane-wave PAW DFT in VASP 6.6.1, with the potentials In_d, Ga_d_GW, Zn, O and H, at 450 eV, in a periodic amorphous cell of about 72 metal atoms, made self-consistent at the one k-point (¼, ¼, ¼). Each run begins with a rough one in PBEsol, which in a charged cell gives a BRMIX warning, as it starts from neutral atoms. Every run is a single point at a structure that r²SCAN relaxed in our DFT code, in a cell that a learned potential had quenched. A defect's structure is a minimum from a search about one site. It needn't be the lowest there, nor its charge the stable one. The cell has one defect for about 100 O, and a uniform background cancels any charge. Its O are matched to the perfect film's by the least movement, which also names any vacant site, and a distance from the defect is from the nearest of that site and its H. r²SCAN and LAK are meta-GGAs, and HSE06 is a screened hybrid. A shift is a core electron's binding energy, as XPS sees it, less its element's mean in the perfect cell. An initial-state shift has no hole, and is that of the depth of r²SCAN's 1s level, for the metals too. A shift with the hole comes from the cost in total energy of taking an electron from one atom's O 1s, In 3d, Ga 2p or Zn 2p shell and out of the cell, while the valence electrons relax, without spin, and the atoms and the other core electrons are held. That cost less the 1s level's depth is set against its mean over eight O, or two atoms of that metal, drawn at random from the perfect cell, and the difference is added to the initial-state shift. A defect's cell is aligned with the perfect one on the levels of the half of the atoms that lie furthest from the defect. The atoms described are any hydroxyl's O, the nearest metal to any H on metal and, where electrons are trapped, the nearby metal or pair of metals whose spheres gain most s electrons in r²SCAN. Beside an H, those must also match the metals that hold the electrons in our DFT code. If that leaves no O or no metal, the most changed one is added, which is that within 4 Å whose 1s level the defect moves most, up or down. In, Ga and Zn count as bonded to O within 2.65, 2.35 and 2.5 Å, and to H within 2.45, 2.2 and 2.25, and H to O within 1.3. An initial-state shift can have the wrong sign beside a defect: in our first 450 or so defects, r²SCAN's hole added 0.4 to 1.0 eV at a hydroxyl, and took 0.3 to 1.0 eV from a metal with trapped electrons, 0.2 ± 0.1 from a hydride's metal and 0.1 ± 0.2 from an O beside a vacancy. Beside a charged defect that was alone, with no free carriers, the shifts would be roughly 0.2 eV higher for each positive charge and lower for each negative one, which can be 100% of them, and that isn't added. The few drawn atoms leave the zero of the shifts with a hole unsure by about 0.04 eV, or 8% of a shift of 0.5 eV. In five defects' cells, a cutoff of 600 eV or four k-points moved r²SCAN's shifts by at most 0.01 eV, or 2% of their mean size. Between gases, such shifts were within about 5% of those of PySCF with all electrons, though each metal had only two or three gases. No larger cell was tried, and no second code has repeated a film. Against hydroxyls' measured O 1s shifts in eight crystalline hydroxides and oxyhydroxides, r²SCAN's were 14% (0.16 eV) off on average, mostly too small, which passes our bar of 25%. LAK's and HSE06's were 12% off. In amorphous InGaZnO₄, ZnGa₂O₄ and ZnAl₂O₄, seven separations of O 1s from a metal's line, less the same in that metal's own oxide, were 92% (0.23 eV) off in r²SCAN, which misses that bar, though the sources themselves scatter by 0.1 to 0.3 eV. The shifts of metal–metal bonds in GaSe and InSe had the right sign and were 33% too small, but are too few for a test. No shift at a vacancy or a hydride was checked. Sites with no such form, which can be most of them, give no value. Two sites that lead to one form count once, and a quantity is over those that have it in all its methods. The methods share their atoms, so they can agree on a difference that is only the sample's scatter."], "members": [{"member": "In:Ga:Zn = 1:0:1, cooled at 10 K/ps", "note": "Over 8 values, with a standard error of about 0.06. In 2, the form is shallow in r²SCAN, and may ionise in a larger cell. In 2, the form leaves a lasting rearrangement of the film.", "r²SCAN": 0.15, "LAK": 0.09, "HSE06": 0.09}, {"member": "In:Ga:Zn = 1:0:2, cooled at 10 K/ps", "note": "Over 20 values, with a standard error of about 0.05. In 7, the form is shallow in r²SCAN, and may ionise in a larger cell. In 1, the form relaxes to another structure in HSE06. In 3, the form leaves a lasting rearrangement of the film.", "r²SCAN": 0.08, "LAK": 0.01, "HSE06": 0.02}, {"member": "In:Ga:Zn = 1:0:3, cooled at 30 K/ps", "note": "Over 14 values, with a standard error of about 0.06. In 2, the form relaxes to another structure in HSE06. In 3, the form leaves a lasting rearrangement of the film. In 4, the form is shallow in r²SCAN, and may ionise in a larger cell.", "r²SCAN": 0.09, "LAK": 0.04, "HSE06": 0.04}, {"member": "In:Ga:Zn = 1:0:5, cooled at 30 K/ps", "note": "Over 28 values, with a standard error of about 0.06. In 11, the form is shallow in r²SCAN, and may ionise in a larger cell. In 2, the form leaves a lasting rearrangement of the film.", "r²SCAN": 0.06, "LAK": 0.01, "HSE06": 0.0}], "agreement": {"margin": 0.09, "all methods": {"on_each_member's_sign": {"agree": 0, "disagree": 0, "too_close_to_tell": 4}, "on_each_pair's_order": {"agree": 0, "disagree": 0, "too_close_to_tell": 6}}, "LAK against r²SCAN": {"on_each_member's_sign": {"agree": 0, "disagree": 0, "too_close_to_tell": 4}, "on_each_pair's_order": {"agree": 0, "disagree": 0, "too_close_to_tell": 6}, "mean_difference": -0.0575, "mean_absolute_difference_as_percent_of_the_mean_size": 60.5, "mean_absolute_difference_in_changes_between_members_as_percent_of_their_mean_size": null}, "HSE06 against r²SCAN": {"on_each_member's_sign": {"agree": 0, "disagree": 0, "too_close_to_tell": 4}, "on_each_pair's_order": {"agree": 0, "disagree": 0, "too_close_to_tell": 6}, "mean_difference": -0.0575, "mean_absolute_difference_as_percent_of_the_mean_size": 60.5, "mean_absolute_difference_in_changes_between_members_as_percent_of_their_mean_size": null}}}]}